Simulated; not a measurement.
{"formula": "ScTaRuIr", "space_group": "F-43m", "property": "plasma frequency and Fermi velocity", "method": {"name": "r²SCAN", "program": "The DFT code and BoltzTraP2 26.3.1", "known_error": "In our tests on 28 metals, its plasma frequencies missed the measured ones by 13% in the median and were mostly too high, most of all in the magnets Fe and FeSn, at 1.7 and 2.6 times the measured."}, "notes": ["BoltzTraP2 interpolated the bands from 120 irreducible k-points. The sums over the Fermi surface are at 300 K, without spin–orbit coupling. The plasma frequency is Drude's, unscreened. All electrons are taken to have one mean free path λ, which isn't calculated. Correlations that make electrons heavier are left out.", "These are the figures of the magnetic order that is given, and can change much with that order.", "The remaining notes are on the crystal's structure and ground state.", "The magnetic orders were compared without spin–orbit coupling, which is strong on Ru, and can change which is lowest."], "caution": "The crystal's structure or ground state is in some doubt; see the notes after the results.", "structure": {"cell": {"a": 6.365}, "sites": [["Sc", "4a", 0, 0, 0], ["Ta", "4b", 0.5, 0.5, 0.5], ["Ru", "4c", 0.25, 0.25, 0.25], ["Ir", "4d", 0.75, 0.75, 0.75]], "relaxed_in": "r²SCAN", "starting_structure": "a calculated one from the Alexandria database"}, "values": {"plasma_frequency_eV": 4.86, "rms_fermi_velocity_1e5_m_per_s": 4.81, "resistivity_times_mean_free_path_1e-16_ohm_m2": 10.8, "spin_polarisation_of_current_percent": 40}, "ground_state": {"method": "r²SCAN", "program": "dft", "energy_above_hull_meV_per_atom": 88, "magnetic_order": "ferromagnetic", "kind_of_order_is_decided_in_this_method": false}, "notes_on_the_results": {"notes": ["The mean plasma frequency is 4.07 eV for the majority spin and 2.65 eV for the minority spin, which add in squares. In these sums the two spins have 0.48 and 0.15 states per eV and atom, with root-mean-square velocities of 4.60 and 5.47 × 10⁵ m/s. With one relaxation time, the current's spin polarisation is 40%, in favour of the majority spin.", "The remaining notes are on the crystal's structure and ground state.", "The magnetic order is undecided, since the lowest states are too close to rank with confidence. DFT often gives a metal weak moments that the real one lacks, so this one's may not be real."]}, "run_times": {"this_property": ["r²SCAN single point with band energies, 2 runs (4 atoms, 3,456 k-points, spin-polarised): 16 s (bands at 47 k-points) and 19 s (bands at 120 k-points) on 4 vCPUs (AMD EPYC).", "r²SCAN single point with band energies (4 atoms, 3,456 k-points, bands at 320 k-points, spin-polarised): 15 s on 16 vCPUs (AMD EPYC).", "BoltzTraP2, band interpolation and Boltzmann transport, 2 runs (4 atoms, 8 bands): 8 s (47 irreducible k-points) and 10 s (120 irreducible k-points) on 4 vCPUs (AMD EPYC).", "Together these used 7.5 vCPU-minutes."]}}